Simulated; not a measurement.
{"formula": "La3NiSn7", "space_group": "Amm2", "property": "optical response and colour of a metal", "method": {"name": "r²SCAN", "program": "dft", "known_error": "In our tests on 21 metals, its reflectance near 633 nm missed the measured one by 4 percentage points in the median, but by 19 to 28 in copper, TiN and AuAl₂, and in an earlier test by 38 in VN."}, "notes": ["The spectrum is that of independent particles, without local fields or spin–orbit coupling. The free electrons' damping isn't calculated, but taken as 0.1 eV. The transitions between bands are smeared by 0.1 eV, and their lifetimes, which would smooth peaks and dips, are left out.", "A reflectance is a flat surface's at normal incidence, and the colour is that of its mirror reflection in daylight. They and ε are means over polarisations. The film is free-standing and has that mean ε, and the sunlight is AM1.5G. The sphere is far smaller than the wavelength, and a value for a range is a mean over photon energy.", "r²SCAN misplaces the f levels of La, so the transitions from or to them are unreliable.", "The lowest plasmon is taken as the first energy at which ε₁ rises through zero with an ε₂ under 2, or under 5 if that zero is sharp. The strongest peak of energy loss can lie far higher. Over 8 eV ε₁ often grazes zero, so the plasmon can be many eV wide, and another zero could have counted. Its energy hasn't been tested against measurement."], "values": {"unscreened_plasma_energy_of_free_electrons_eV": 3.11, "least_unscreened_plasma_energy_over_polarisations_eV": 2.12, "polarisation_of_plasmon_and_onset": "along b", "lowest_plasmon_eV": 13.22, "interband_onset_eV": null, "reflectance_percent": {"450 nm": 57, "550 nm": 56, "633 nm": 56, "650 nm": 57}, "permittivity_at_633_nm": {"ε1": -1.7, "ε2": 21}, "interband_ε2": {"0.5 eV": 77, "0.75 eV": 51, "1 eV": 43, "1.25 eV": 36, "1.5 eV": 28, "2 eV": 21, "3 eV": 14, "5 eV": 7.3}, "plasmonic_quality_−ε1/ε2_at_633_nm": 0.08, "colour_CIELAB": {"L*": 80, "a*": 0, "b*": -1, "C*": 1}, "sunlight_absorbed_by_an_opaque_piece_percent": 38, "daylight_through_a_10_nm_film_percent": 21, "width_of_hyperbolic_range_eV": 0.0, "absorption_of_a_small_sphere_in_water_um2_per_um3": {"400 to 700 nm": 14, "700 to 1350 nm": 4.6}, "mean_interband_ε2_from_800_to_2500_nm": 43}, "structure": {"cell": {"a": 4.625, "b": 4.575, "c": 27.843}, "sites": [["La", "2a", 0, 0, 0], ["La", "2a", 0, 0, 0.3694], ["La", "2b", 0.5, 0, 0.6827], ["Ni", "2b", 0.5, 0, 0.5565], ["Sn", "2a", 0, 0, 0.1894], ["Sn", "2a", 0, 0, 0.5946], ["Sn", "2a", 0, 0, 0.777], ["Sn", "2b", 0.5, 0, 0.0943], ["Sn", "2b", 0.5, 0, 0.278], ["Sn", "2b", 0.5, 0, 0.466], ["Sn", "2b", 0.5, 0, 0.8998]], "relaxed_in": "r²SCAN", "starting_structure": "a calculated one, made by putting other elements into a structure from the Materials Project or the Crystallography Open Database and relaxing it with the learned potential PET-OMat"}, "ground_state": {"method": "r²SCAN", "program": "dft", "energy_above_hull_meV_per_atom": 9, "magnetic_order": "none"}, "notes_on_the_results": {"notes": ["The free electrons' plasma energy is 3.11 eV (3.2 along a, 3.8 along b and 2.1 along c). The plasmon is given for light polarised along b, where the crystal conducts best. That polarisation's ε₁ first rises through zero at 1.91 eV, but with an ε₂ of 19 that is too damped to count as a plasmon. The lowest zero that is sharp, or has little loss, is the plasmon at 13.22 eV.", "For light polarised along b, the ε₂ of the transitions between bands is already over 1 at 0.3 eV, the lowest energy that is looked at, so no onset is given. A clear window, in which it stays under 1 just above the plasmon, is looked for only where the plasmon lies under 5 eV.", "At 633 nm, by axis, ε is −3.9 + 16i along a, 0.62 + 20i along b and −1.8 + 26i along c. Depending on the polarisation, it reflects 56% along a, 53% along b and 59% along c, a contrast of 6 points.", "The absorption of a small sphere of it in water has no strong, clear peak between 0.5 and 5 eV, but rises to 74 μm² per μm³ by 5 eV. The sphere's plasmon needs ε₁ near −3.5 and a small ε₂.", "From 0.3 eV, the lowest energy that is looked at, to 1.59 eV, ε₁ is negative for one polarisation and positive for another, and that is the widest of several such stretches. But to count as hyperbolic it has to be larger in size than ε₂ in both, and no such range is 0.05 eV wide. Within that stretch it comes nearest at 0.92 eV, where ε is −12 + 46i along a, −17 + 44i along b and 13 + 44i along c."]}, "run_times": {"this_property": ["r²SCAN single point with independent-particle optics (11 atoms, 200 k-points, 197 bands, k·p interpolation between the k-points): 4.8 min on 4 vCPUs (Intel Xeon)."]}}